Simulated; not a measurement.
{"formula": "PbBi2NpO8", "space_group": "Cmmm", "property": "band gap", "method": {"name": "HSE06, without phonons or spin–orbit coupling", "program": "dft", "known_error": "In our tests HSE06 left no gap in two magnets that are measured to have one of about 1 eV or more."}, "notes": ["The calculation keeps the crystal's symmetry, so it could miss a gap that needs orbitals or charges to order, or atoms to pair.", "The remaining notes are on the crystal's structure and ground state.", "Without a U, r²SCAN can turn an insulating oxide or halide with moments into a metal.", "r²SCAN can give a metal moments that are too large, or that the real one lacks, and can choose the wrong order."], "caution": "Some of these results are doubtful; see the notes after them.", "structure": {"cell": {"a": 7.278, "b": 7.319, "c": 7.238}, "sites": [["Pb", "2a", 0, 0, 0], ["Bi", "4l", 0, 0.5, 0.245], ["Np", "2d", 0, 0, 0.5], ["O", "4i", 0, 0.3204, 0], ["O", "4j", 0, 0.2734, 0.5], ["O", "8o", 0.1857, 0, 0.2893]], "relaxed_in": "r²SCAN", "starting_structure": "a calculated one from the Alexandria database"}, "values": {"band_gap_eV": 0.0, "sizes_of_the_largest_moments_within_atomic_spheres_μB": {"O": 0.26}}, "ground_state": {"method": "r²SCAN", "program": "dft", "energy_above_hull_meV_per_atom": 149, "band_gap_eV": 0.0, "band_gap_with_spin_orbit_eV": 0.0, "magnetic_order": "ferromagnetic", "kind_of_order_is_decided_in_this_method": false}, "notes_on_the_results": {"notes": ["It isn't counted as a half-metal in HSE06: the majority spin has a gap of 1.58 eV, but the Fermi level lies at or beyond its lower edge.", "HSE06's run for the gap ends with other moments than the ground state's: the net moment per formula unit goes from 0.60 to 1.00 μB.", "The remaining notes are on the crystal's structure and ground state.", "The magnetic order is undecided, since a rougher run with opposed spins, which are slight within the atomic spheres, ended near or below parallel spins and wasn't followed up."]}, "run_times": {"this_property": ["HSE06 single point with band energies (12 atoms, 72 k-points, bands at 9 k-points, spin-polarised): 11 min on 16 vCPUs (Intel Xeon).", "PBEsol+U single point, 5 runs (12 atoms, 16 k-points, spin-polarised): 14 to 36 s each on 4 vCPUs (Intel Xeon), summing to 1.9 min.", "PBEsol+U search for the lowest filling of the orbitals (12 atoms, 16 k-points, spin-polarised, light settings): 2.7 min on 4 vCPUs (Intel Xeon).", "HSE06 single point, with its SCF unconverged (12 atoms, 72 k-points, spin-polarised): 57 s on 16 vCPUs (Intel Xeon).", "HSE06 single point (12 atoms, 72 k-points, spin-polarised): 2.9 min on 16 vCPUs (Intel Xeon).", "Together these used 4.1 vCPU-hours."]}}